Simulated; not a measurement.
{"material": "β-AlGaO₃/β-In₀.₂₅Ga₁.₇₅O₃ on β-Ga₂O₃(010)", "family": "junctions of β-Ga₂O₃'s alloys", "design": {"substrate": "beta-Ga2O3", "face": "010", "first": "beta-AlGaO3", "second": "beta-In0.25Ga1.75O3"}, "junction": "β-AlGaO₃/β-In₀.₂₅Ga₁.₇₅O₃ on β-Ga₂O₃(010)", "structure": "β-gallia", "substrate": "β-Ga₂O₃", "face": "(010)", "method": {"program": "dft", "version": "0.2.0 for most permittivities and relaxations of superlattices", "settings": "PAW at 520 eV. Each layer is relaxed in r²SCAN as a strained bulk crystal. Its band edges are those of a dielectric-dependent hybrid, which is PBE0 with its share of exact exchange set once to the inverse of the layer's electronic permittivity in r²SCAN. r²SCAN adds the shifts from a finer k-mesh and from spin–orbit coupling. The potentials at the atoms of an r²SCAN superlattice line up the two layers, whose middles are held while the interfaces relax, and the barriers are the mean of its two interfaces'."}, "check_against_measurements": {"summary": "The barrier for electrons was compared with 10 measured junctions of β-(Al,Ga)₂O₃ on β-Ga₂O₃ (Bhuiyan et al., 2020, 2021 and 2023; Wakabayashi et al., 2018), each a valence offset from photoemission plus measured gaps, with up to 52% Al, which was rounded to eighths. Its mean error was 0.07 eV in a value and 0.12 eV in a change between two junctions, but nine of the ten come from one laboratory and are uncertain by 0.15 to 0.2 eV, and four are on (100), which isn't offered here since its calculated value depends by up to 0.2 eV on where the alloy's cell is cut. The barrier for holes, on which the type of alignment rests, failed its check, and the face's effect, alloys with In or more Al, other substrates and the gaps are unchecked.", "properties": {"barrier for electrons": {"bar": "met", "least_change_taken_as_resolved": "0.2 eV"}}, "failed": {"barrier for holes": "an error in a change of 0.133 eV, against a bar of 0.06 and 0.125 for predicting no change"}}, "warnings": "An alloy is one small ordered cell, the interfaces are undoped, and the atoms don't vibrate. Whether a layer could be grown, or would relax its strain, separate or take another structure, is untested.", "definitions": "The barrier for electrons is the second layer's conduction edge less the first's, and that for holes is the first's valence edge less the second's. Of the four methods, the last is the result, and the only one that the check against measurements speaks of. The substrate only sets the lattice in the plane. Strain is positive under tension, against a lattice that in an alloy is interpolated linearly between calculated ones.", "barriers_from_the_first_layer_into_the_second_eV": {"r²SCAN": {"electrons": -1.179, "holes": 0.308}, "HSE06": {"electrons": -1.147, "holes": 0.264}, "dielectric-dependent hybrid": {"electrons": -1.287, "holes": 0.017}, "that hybrid with spin–orbit coupling": {"electrons": -1.287, "holes": 0.017}}, "calculated_alignment": "between straddling and staggered, as one barrier is under 0.1 eV", "layers": [{"material": "β-AlGaO₃", "is_an_ordered_model_of_an_alloy": true, "strains_along_the_cell_vectors_in_the_plane_percent": [1.66, 1.85], "principal_strains_in_the_plane_percent": [1.64, 1.93], "strain_along_the_growth_percent": -1.58, "mean_bonds_A": {"Al–O": 1.942, "Ga–O in tetrahedra": 1.854}, "electronic_permittivity_r2scan": 3.37, "share_of_exact_exchange": 0.297, "orbitals_of_the_edges_r2scan": {"valence": {"O 2p": 0.981, "Ga 4p": 0.008}, "conduction": {"O 2s": 0.3, "O 2p": 0.061, "Al 3s": 0.198, "Ga 4s": 0.422, "Ga 4p": 0.018}}, "gap_eV": {"r²SCAN": 3.737, "HSE06": 4.881, "dielectric-dependent hybrid": 6.115, "that hybrid with spin–orbit coupling": 6.116}, "structure_before_relaxing_A": {"symbols": ["O", "O", "O", "O", "O", "O", "O", "O", "O", "O", "O", "O", "Al", "Al", "Al", "Al", "Ga", "Ga", "Ga", "Ga"], "cell": [[5.809, 0.0, 0.0], [-2.925066, 11.899769, 0.0], [0.0, 0.0, 2.942612]], "positions": [[0.156354, 1.963462, 0.0], [2.764431, 2.05866, 0.0], [0.04208, 5.902285, 0.0], [2.841854, 5.997484, 0.0], [0.119503, 9.841109, 0.0], [2.72758, 9.936307, 0.0], [4.304387, 0.047599, 1.471306], [1.582036, 3.891225, 1.471306], [4.190113, 3.986423, 1.471306], [-1.306179, 7.913346, 1.471306], [1.301898, 8.008545, 1.471306], [-1.420453, 11.85217, 1.471306], [2.990452, 4.045922, 0.0], [-0.106518, 7.853848, 0.0], [1.356015, 1.903963, 1.471306], [1.527919, 9.995806, 1.471306], [4.354899, 1.070979, 0.0], [-1.470965, 10.82879, 0.0], [-0.008432, 4.878905, 1.471306], [2.892366, 7.020864, 1.471306]]}, "structure_after_relaxing_A": {"symbols": ["O", "O", "O", "O", "O", "O", "O", "O", "O", "O", "O", "O", "Al", "Al", "Al", "Al", "Ga", "Ga", "Ga", "Ga"], "cell": [[5.809, 0.0, 0.0], [-2.925066, 11.899769, 0.0], [0.0, 0.0, 2.927117]], "positions": [[0.203395, 1.934882, 0.0], [2.757639, 2.091436, -0.0], [0.047462, 5.9645, 0.0], [2.836473, 5.935269, 0.0], [0.126295, 9.808333, 0.0], [2.680539, 9.964887, 0.0], [4.299005, -0.014615, 1.463558], [1.588828, 3.858448, 1.463558], [4.143072, 4.015002, 1.463558], [-1.259138, 7.884767, 1.463558], [1.295106, 8.041321, 1.463558], [-1.415071, 11.914385, 1.463558], [2.954693, 4.054115, 0.0], [-0.070759, 7.845654, -0.0], [1.391774, 1.89577, 1.463558], [1.49216, 10.003999, 1.463558], [4.36664, 1.090225, 0.0], [-1.482705, 10.809544, 0.0], [-0.020172, 4.85966, 1.463558], [2.904107, 7.040109, 1.463558]]}}, {"material": "β-In₀.₂₅Ga₁.₇₅O₃", "is_an_ordered_model_of_an_alloy": true, "strains_along_the_cell_vectors_in_the_plane_percent": [-0.89, -1.46], "principal_strains_in_the_plane_percent": [-1.8, -0.75], "strain_along_the_growth_percent": 0.91, "mean_bonds_A": {"In–O": 2.131, "Ga–O": 2.003, "Ga–O in tetrahedra": 1.841}, "electronic_permittivity_r2scan": 3.8, "share_of_exact_exchange": 0.263, "orbitals_of_the_edges_r2scan": {"valence": {"O 2p": 0.984, "Ga 3d": 0.012}, "conduction": {"O 2s": 0.313, "O 2p": 0.016, "In 5s": 0.104, "Ga 4s": 0.558, "Ga 4p": 0.008}}, "gap_eV": {"r²SCAN": 2.866, "HSE06": 3.999, "dielectric-dependent hybrid": 4.845, "that hybrid with spin–orbit coupling": 4.846}, "structure_before_relaxing_A": {"symbols": ["O", "O", "O", "O", "O", "O", "O", "O", "O", "O", "O", "O", "In", "Ga", "Ga", "Ga", "Ga", "Ga", "Ga", "Ga"], "cell": [[5.809, 0.0, 0.0], [-2.925066, 11.899769, 0.0], [0.0, 0.0, 3.109887]], "positions": [[0.156354, 1.963462, 0.0], [2.764431, 2.05866, 0.0], [0.04208, 5.902285, 0.0], [2.841854, 5.997484, 0.0], [0.119503, 9.841109, 0.0], [2.72758, 9.936307, 0.0], [4.304387, 0.047599, 1.554943], [1.582036, 3.891225, 1.554943], [4.190113, 3.986423, 1.554943], [-1.306179, 7.913346, 1.554943], [1.301898, 8.008545, 1.554943], [-1.420453, 11.85217, 1.554943], [2.990452, 4.045922, 0.0], [-0.106518, 7.853848, 0.0], [1.356015, 1.903963, 1.554943], [1.527919, 9.995806, 1.554943], [4.354899, 1.070979, 0.0], [-1.470965, 10.82879, 0.0], [-0.008432, 4.878905, 1.554943], [2.892366, 7.020864, 1.554943]]}, "structure_after_relaxing_A": {"symbols": ["O", "O", "O", "O", "O", "O", "O", "O", "O", "O", "O", "O", "In", "Ga", "Ga", "Ga", "Ga", "Ga", "Ga", "Ga"], "cell": [[5.809, 0.0, 0.0], [-2.925066, 11.899769, 0.0], [0.0, 0.0, 3.114015]], "positions": [[0.124388, 1.845906, 0.0], [2.699925, 1.914198, 0.0], [0.081473, 5.960516, -0.0], [2.884806, 6.1848, -0.0], [0.124481, 9.860143, -0.0], [2.716073, 9.915965, 0.0], [4.298058, 0.012219, 1.557008], [1.491757, 3.828511, 1.557008], [4.354042, 3.953221, 1.557008], [-1.255547, 7.968567, 1.557008], [1.29488, 8.059449, 1.557008], [-1.4658, 11.780909, 1.557008], [2.986466, 4.070566, -0.0], [-0.081876, 7.893461, -0.0], [1.287049, 1.800405, 1.557008], [1.520232, 10.016515, 1.557008], [4.311477, 0.996902, 0.0], [-1.484358, 10.798468, 0.0], [0.034155, 4.96661, 1.557008], [2.917659, 7.170362, 1.557008]]}}], "superlattice": {"thicknesses_A": {"β-AlGaO₃": 10.2, "β-In₀.₂₅Ga₁.₇₅O₃": 10.9}, "atoms_held": [2, 5, 9, 12, 16, 19, 22, 25, 29, 32, 36, 39, 44, 47, 50, 53, 58, 61, 64, 67, 71, 74, 78, 81, 85, 88, 93, 96, 100, 103, 107, 110, 113, 116, 121, 124, 127, 130, 135, 138], "structure_before_relaxing_A": {"symbols": ["O", "O", "O", "O", "O", "O", "O", "O", "O", "O", "O", "O", "O", "O", "O", "O", "O", "O", "O", "O", "O", "O", "O", "O", "O", "O", "O", "O", "O", "O", "O", "O", "O", "O", "O", "O", "O", "O", "O", "O", "O", "O", "Al", "Al", "Al", "Al", "Al", "Al", "Al", "Al", "Al", "Al", "Al", "Al", "Al", "Al", "Ga", "Ga", "Ga", "Ga", "Ga", "Ga", "Ga", "Ga", "Ga", "Ga", "Ga", "Ga", "Ga", "Ga", "O", "O", "O", "O", "O", "O", "O", "O", "O", "O", "O", "O", "O", "O", "O", "O", "O", "O", "O", "O", "O", "O", "O", "O", "O", "O", "O", "O", "O", "O", "O", "O", "O", "O", "O", "O", "O", "O", "O", "O", "O", "O", "In", "In", "In", "Ga", "Ga", "Ga", "Ga", "Ga", "Ga", "Ga", "Ga", "Ga", "Ga", "Ga", "Ga", "Ga", "Ga", "Ga", "Ga", "Ga", "Ga", "Ga", "Ga", "Ga", "Ga", "Ga", "Ga", "Ga"], "cell": [[5.809, 0.0, 0.0], [-2.925066, 11.899769, 0.0], [0.0, 0.0, 21.143962]], "positions": [[0.203395, 1.934882, 0.0], [0.203395, 1.934882, 2.927117], [0.203395, 1.934882, 5.854234], [0.203395, 1.934882, 8.781351], [2.757639, 2.091436, 2.927117], [2.757639, 2.091436, 5.854234], [2.757639, 2.091436, 8.781351], [0.047462, 5.9645, 0.0], [0.047462, 5.9645, 2.927117], [0.047462, 5.9645, 5.854234], [0.047462, 5.9645, 8.781351], [2.836473, 5.935269, 2.927117], [2.836473, 5.935269, 5.854234], [2.836473, 5.935269, 8.781351], [0.126295, 9.808333, 0.0], [0.126295, 9.808333, 2.927117], [0.126295, 9.808333, 5.854234], [0.126295, 9.808333, 8.781351], [2.680539, 9.964887, 2.927117], [2.680539, 9.964887, 5.854234], [2.680539, 9.964887, 8.781351], [1.373939, 11.885154, 1.463558], [1.373939, 11.885154, 4.390675], [1.373939, 11.885154, 7.317792], [1.588828, 3.858448, 1.463558], [1.588828, 3.858448, 4.390675], [1.588828, 3.858448, 7.317792], [1.588828, 3.858448, 10.244909], [4.143072, 4.015002, 1.463558], [4.143072, 4.015002, 4.390675], [4.143072, 4.015002, 7.317792], [-1.259138, 7.884767, 1.463558], [-1.259138, 7.884767, 4.390675], [-1.259138, 7.884767, 7.317792], [-1.259138, 7.884767, 10.244909], [1.295106, 8.041321, 1.463558], [1.295106, 8.041321, 4.390675], [1.295106, 8.041321, 7.317792], [1.509995, 0.014616, 1.463558], [1.509995, 0.014616, 4.390675], [1.509995, 0.014616, 7.317792], [1.509995, 0.014616, 10.244909], [2.954693, 4.054115, 0.0], [2.954693, 4.054115, 2.927117], [2.954693, 4.054115, 5.854234], [2.954693, 4.054115, 8.781351], [-0.070759, 7.845654, 2.927117], [-0.070759, 7.845654, 5.854234], [-0.070759, 7.845654, 8.781351], [1.391774, 1.89577, 1.463558], [1.391774, 1.89577, 4.390675], [1.391774, 1.89577, 7.317792], [1.49216, 10.003999, 1.463558], [1.49216, 10.003999, 4.390675], [1.49216, 10.003999, 7.317792], [1.49216, 10.003999, 10.244909], [4.36664, 1.090225, 0.0], [4.36664, 1.090225, 2.927117], [4.36664, 1.090225, 5.854234], [4.36664, 1.090225, 8.781351], [-1.482705, 10.809544, 2.927117], [-1.482705, 10.809544, 5.854234], [-1.482705, 10.809544, 8.781351], [-0.020172, 4.85966, 1.463558], [-0.020172, 4.85966, 4.390675], [-0.020172, 4.85966, 7.317792], [2.904107, 7.040109, 1.463558], [2.904107, 7.040109, 4.390675], [2.904107, 7.040109, 7.317792], [2.904107, 7.040109, 10.244909], [0.124388, 1.845906, 11.801917], [0.124388, 1.845906, 14.915932], [0.124388, 1.845906, 18.029947], [2.699925, 1.914198, 11.801917], [2.699925, 1.914198, 14.915932], [2.699925, 1.914198, 18.029947], [2.699925, 1.914198, -0.0], [0.081473, 5.960516, 11.801917], [0.081473, 5.960516, 14.915932], [0.081473, 5.960516, 18.029947], [2.884806, 6.1848, 11.801917], [2.884806, 6.1848, 14.915932], [2.884806, 6.1848, 18.029947], [2.884806, 6.1848, -0.0], [0.124481, 9.860143, 11.801917], [0.124481, 9.860143, 14.915932], [0.124481, 9.860143, 18.029947], [2.716073, 9.915965, 11.801917], [2.716073, 9.915965, 14.915932], [2.716073, 9.915965, 18.029947], [2.716073, 9.915965, -0.0], [4.298058, 0.012219, 10.24491], [4.298058, 0.012219, 13.358925], [4.298058, 0.012219, 16.47294], [4.298058, 0.012219, 19.586955], [1.491757, 3.828511, 13.358925], [1.491757, 3.828511, 16.47294], [1.491757, 3.828511, 19.586955], [4.354042, 3.953221, 10.24491], [4.354042, 3.953221, 13.358925], [4.354042, 3.953221, 16.47294], [4.354042, 3.953221, 19.586955], [-1.255547, 7.968567, 13.358925], [-1.255547, 7.968567, 16.47294], [-1.255547, 7.968567, 19.586955], [1.29488, 8.059449, 10.24491], [1.29488, 8.059449, 13.358925], [1.29488, 8.059449, 16.47294], [1.29488, 8.059449, 19.586955], [-1.4658, 11.780909, 13.358925], [-1.4658, 11.780909, 16.47294], [-1.4658, 11.780909, 19.586955], [2.986466, 4.070566, 11.801917], [2.986466, 4.070566, 14.915932], [2.986466, 4.070566, 18.029947], [-0.081876, 7.893461, 11.801917], [-0.081876, 7.893461, 14.915932], [-0.081876, 7.893461, 18.029947], [-0.081876, 7.893461, -0.0], [1.287049, 1.800405, 10.24491], [1.287049, 1.800405, 13.358925], [1.287049, 1.800405, 16.47294], [1.287049, 1.800405, 19.586955], [1.520232, 10.016515, 13.358925], [1.520232, 10.016515, 16.47294], [1.520232, 10.016515, 19.586955], [4.311477, 0.996902, 11.801917], [4.311477, 0.996902, 14.915932], [4.311477, 0.996902, 18.029947], [-1.484358, 10.798468, 11.801917], [-1.484358, 10.798468, 14.915932], [-1.484358, 10.798468, 18.029947], [-1.484358, 10.798468, -0.0], [0.034155, 4.96661, 10.24491], [0.034155, 4.96661, 13.358925], [0.034155, 4.96661, 16.47294], [0.034155, 4.96661, 19.586955], [2.917659, 7.170362, 13.358925], [2.917659, 7.170362, 16.47294], [2.917659, 7.170362, 19.586955]]}, "structure_after_relaxing_A": {"symbols": ["O", "O", "O", "O", "O", "O", "O", "O", "O", "O", "O", "O", "O", "O", "O", "O", "O", "O", "O", "O", "O", "O", "O", "O", "O", "O", "O", "O", "O", "O", "O", "O", "O", "O", "O", "O", "O", "O", "O", "O", "O", "O", "Al", "Al", "Al", "Al", "Al", "Al", "Al", "Al", "Al", "Al", "Al", "Al", "Al", "Al", "Ga", "Ga", "Ga", "Ga", "Ga", "Ga", "Ga", "Ga", "Ga", "Ga", "Ga", "Ga", "Ga", "Ga", "O", "O", "O", "O", "O", "O", "O", "O", "O", "O", "O", "O", "O", "O", "O", "O", "O", "O", "O", "O", "O", "O", "O", "O", "O", "O", "O", "O", "O", "O", "O", "O", "O", "O", "O", "O", "O", "O", "O", "O", "O", "O", "In", "In", "In", "Ga", "Ga", "Ga", "Ga", "Ga", "Ga", "Ga", "Ga", "Ga", "Ga", "Ga", "Ga", "Ga", "Ga", "Ga", "Ga", "Ga", "Ga", "Ga", "Ga", "Ga", "Ga", "Ga", "Ga", "Ga"], "cell": [[5.809, 0.0, 0.0], [-2.925066, 11.899769, 0.0], [0.0, 0.0, 21.143962]], "positions": [[0.183628, 1.896025, 0.008076], [0.20706, 1.925937, 2.917522], [0.203395, 1.934882, 5.854234], [0.171124, 1.893186, 8.73709], [2.759903, 2.087797, 2.920354], [2.757639, 2.091436, 5.854234], [2.76962, 2.081682, 8.742382], [0.059813, 5.940723, -0.039857], [0.045432, 5.957928, 2.914625], [0.047462, 5.9645, 5.854234], [0.07037, 6.004606, 8.781588], [2.823974, 5.931711, 2.920282], [2.836473, 5.935269, 5.854234], [2.844659, 5.953005, 8.824625], [0.126596, 9.847316, 0.003275], [0.124821, 9.810935, 2.924898], [0.126295, 9.808333, 5.854234], [0.126078, 9.811787, 8.78376], [2.678355, 9.984029, 2.92538], [2.680539, 9.964887, 5.854234], [2.66515, 9.960119, 8.797727], [1.375125, 11.881706, 1.433966], [1.373939, 11.885154, 4.390675], [1.366635, 11.873519, 7.316247], [1.586711, 3.858528, 1.451146], [1.588828, 3.858448, 4.390675], [1.589923, 3.864561, 7.310071], [1.555778, 3.866483, 10.15383], [4.130758, 4.034812, 1.472628], [4.143072, 4.015002, 4.390675], [4.146177, 4.038059, 7.288361], [-1.295628, 7.88422, 1.498575], [-1.259138, 7.884767, 4.390675], [-1.260785, 7.889404, 7.318089], [-1.258946, 7.918544, 10.229882], [1.311086, 8.050328, 1.4905], [1.295106, 8.041321, 4.390675], [1.299611, 8.044435, 7.315819], [1.515869, 0.009031, 1.435033], [1.509995, 0.014616, 4.390675], [1.508766, -0.005136, 7.333494], [1.484008, -0.077675, 10.305429], [2.956916, 4.045829, 0.013198], [2.952712, 4.053643, 2.934655], [2.954693, 4.054115, 5.854234], [2.961559, 4.050034, 8.731253], [-0.070756, 7.844022, 2.931955], [-0.070759, 7.845654, 5.854234], [-0.061112, 7.86961, 8.77551], [1.396982, 1.885865, 1.452633], [1.391774, 1.89577, 4.390675], [1.393702, 1.877002, 7.312682], [1.496419, 10.004817, 1.459782], [1.49216, 10.003999, 4.390675], [1.491175, 10.002915, 7.318061], [1.487658, 10.001333, 10.276886], [4.345018, 1.077188, -0.044269], [4.369233, 1.077978, 2.911383], [4.36664, 1.090225, 5.854234], [4.341223, 1.054702, 8.799414], [-1.48003, 10.815646, 2.915055], [-1.482705, 10.809544, 5.854234], [-1.493151, 10.780313, 8.797331], [-0.02497, 4.854598, 1.445688], [-0.020172, 4.85966, 4.390675], [-0.016114, 4.872884, 7.327565], [2.885494, 7.014239, 1.436997], [2.904107, 7.040109, 4.390675], [2.90626, 7.033067, 7.33101], [2.903734, 7.108013, 10.26963], [0.114806, 1.894188, 11.810489], [0.124388, 1.845906, 14.915932], [0.124463, 1.898251, 18.041705], [2.713068, 1.929148, 11.816883], [2.699925, 1.914198, 14.915932], [2.708569, 1.924622, 18.02889], [2.766551, 2.086874, 0.005571], [0.053244, 5.92156, 11.803051], [0.081473, 5.960516, 14.915932], [0.041154, 5.910066, 18.058698], [2.868884, 6.175653, 11.846275], [2.884806, 6.1848, 14.915932], [2.860226, 6.153527, 17.996274], [2.844215, 5.954475, -0.079705], [0.130983, 9.848457, 11.752377], [0.124481, 9.860143, 14.915932], [0.122055, 9.845979, 18.045201], [2.684877, 9.929105, 11.762539], [2.716073, 9.915965, 14.915932], [2.714458, 9.934, 18.028527], [2.702475, 9.946865, 0.000884], [4.298376, -0.031581, 10.292477], [4.295303, 0.002837, 13.368388], [4.298058, 0.012219, 16.47294], [4.304122, 0.03411, 19.578453], [1.505389, 3.828132, 13.346309], [1.491757, 3.828511, 16.47294], [1.556024, 3.857208, 19.707356], [4.25148, 3.987903, 10.081248], [4.349435, 3.946694, 13.347613], [4.354042, 3.953221, 16.47294], [4.230011, 3.980372, 19.780702], [-1.25623, 7.98495, 13.353842], [-1.255547, 7.968567, 16.47294], [-1.299723, 7.934432, 19.578846], [1.302098, 8.071401, 10.237043], [1.289231, 8.060619, 13.354132], [1.29488, 8.059449, 16.47294], [1.299737, 8.034564, 19.581185], [-1.47238, 11.779618, 13.360105], [-1.4658, 11.780909, 16.47294], [-1.44613, 11.81676, 19.562846], [3.009446, 4.077381, 11.761518], [2.986466, 4.070566, 14.915932], [3.00553, 4.061161, 18.07495], [-0.09033, 7.867638, 11.789038], [-0.081876, 7.893461, 14.915932], [-0.092148, 7.866323, 18.044059], [-0.102244, 7.859796, -0.030565], [1.32532, 1.843831, 10.280003], [1.294533, 1.811584, 13.36156], [1.287049, 1.800405, 16.47294], [1.324003, 1.844444, 19.590484], [1.523323, 10.00847, 13.347148], [1.520232, 10.016515, 16.47294], [1.527535, 10.013116, 19.585545], [4.322003, 0.988808, 11.81798], [4.311477, 0.996902, 14.915932], [4.327493, 1.004034, 18.022471], [-1.492631, 10.779732, 11.815685], [-1.484358, 10.798468, 14.915932], [-1.476825, 10.798717, 18.027761], [-1.482991, 10.815243, -0.041354], [0.01015, 4.913397, 10.24761], [0.038723, 4.949161, 13.368095], [0.034155, 4.96661, 16.47294], [9.9e-05, 4.886596, 19.61217], [2.918892, 7.177941, 13.37479], [2.917659, 7.170362, 16.47294], [2.893814, 7.066631, 19.585743]]}}, "run_times": ["r²SCAN relaxation of a strained layer in the DFT code, 2 runs (20 atoms): 23 to 55 s each on 16 vCPUs (AMD EPYC).", "r²SCAN bands and permittivity of a strained layer in the DFT code, 2 runs (20 atoms): 193 to 321 s each on 16 vCPUs (AMD EPYC).", "r²SCAN, HSE06, dielectric-dependent hybrid and spin–orbit levels of a strained layer in the DFT code, 2 runs (20 atoms): 45 to 89 s each on 16 vCPUs (AMD EPYC).", "r²SCAN relaxation of the superlattice (140 atoms): 461 s on 16 vCPUs (AMD EPYC)."]}